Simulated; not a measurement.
{"formula": "CdSe", "space_group": "P6_3mc", "property": "point defect", "of": {"defect": "As on Se's site"}, "method": {"name": "r²SCAN+rVV10 supercell at one k-point, searched from several starting structures in PBEsol, corrected for its size, and set against HSE06's band edges, with the energies of the states that are stable or nearly so from a larger supercell of 96 atoms", "program": "VASP 6.6.1, with our DFT code for the band edges and the permittivity, and pydefect 0.10.1 for the correction", "known_error": "Twenty-four acceptors' levels were 0.26 eV from measured ones on average, and mostly too deep; formation energies were 0.5 eV off for Schottky and Frenkel pairs, nearly all in halides, and a like calculation of neutral oxygen vacancies was 0.8 eV off; those tests had no larger supercell, with which 21 acceptors' error fell from 0.22 to 0.16 eV."}, "notes": ["Charges from +3 to −1 were calculated, in a supercell of 48 atoms whose images lie 11.1 Å apart. There, at one mean-value k-point, away from Γ, VASP relaxed 26 defect structures with PBEsol, and then, with r²SCAN+rVV10, the best at each charge that the defect held. A relaxation stops, often at its first step in the second functional, once it is predicted to gain under 4 meV more in the first or 8 meV in the second, and that gain is counted. One that runs out of steps may have up to 50 meV left. The size correction (after Kumagai and Oba) uses a static permittivity of 9.4 to 9.9 by axis."], "caution": "Some of these results are doubtful; see the notes after them.", "structure": {"cell": {"a": 4.317, "c": 7.042}, "sites": [["Cd", "2b", "1/3", "2/3", 0], ["Se", "2b", "1/3", "2/3", 0.3757]], "relaxed_in": "r²SCAN+rVV10", "starting_structure": "a measured one from the Crystallography Open Database"}, "values": {"host_band_gap_eV": 1.58, "stable_charges": null, "transition_levels": [{"charges": "+3/+1", "above_valence_band_eV": null, "below_conduction_band_eV": null}, {"charges": "+1/0", "above_valence_band_eV": null, "below_conduction_band_eV": null}, {"charges": "0/-1", "above_valence_band_eV": 0.64, "below_conduction_band_eV": 0.95}], "formation_energy_with_fermi_level_at_valence_band_top_eV": {"+3": 1.0, "+2": 1.15, "+1": null, "0": 1.13, "-1": 1.76}, "formation_energy_with_fermi_level_in_mid_gap_eV": 0.97, "growth_for_these_energies": {"favours_the_defect": "most", "chemical_potentials_from_elements_at_0_K_eV": {"As": -0.1, "Se": -1.26}, "in_equilibrium_with": ["solid CdAs from the Materials Project"]}, "unpaired_electrons": {"+3": 0, "+1": 0, "0": 1, "-1": 0}, "capture_of_a_carrier": {"charge_before": 0, "captures": "electron", "zero_phonon_line_eV": 0.95, "relaxation_energy_eV": 0.18, "mean_phonon_energy_meV": 19, "huang_rhys_factor": 9.4, "classical_barrier_to_nonradiative_capture_eV": 0.8, "emission_peak_if_radiative_eV": 0.76, "emission_width_at_300_K_eV": 0.23}}, "measured": ["Measured on CdSe (P63mc): defect level above the valence band 750 meV (for As, acceptor)."], "ground_state": {"method": "r²SCAN+rVV10", "program": "our DFT code", "energy_above_hull_meV_per_atom": 0, "magnetic_order": "none"}, "notes_on_the_results": {"notes": ["Aligned by the mean electrostatic potential, HSE06's valence-band top lies 0.27 eV below r²SCAN+rVV10's, and its conduction-band bottom 0.24 eV above r²SCAN+rVV10's, whose gap is 1.07 eV with the supercell's settings. Unless it is said below, a deep level stays put while those edges move, so its depth changes by that edge's shift.", "With r²SCAN+rVV10, VASP also relaxed the states that are stable or nearly so in a larger supercell, of 96 atoms whose images lie 14.1 Å apart, and corrected them likewise. That changed their energies by +0.14 eV at +3, +0.06 eV at +2, +0.17 eV at +1, +0.01 eV at 0, +0.09 eV at 0 with the hole trapped and 0.00 eV at −1. The results include those changes, while the structures, the relaxation that follows a capture and any other state's energy are the first cell's. Counting from the valence-band top, the first cell alone gave (+3/0) unsettled at 0.06 eV; (0/−1) at 0.71 eV. Not all of that is settled.", "At a charge of −1, it has 4 Cd at 2.55 Å, where Se had 4 Cd at 2.64 Å. At a charge of 0, with one unpaired electron and 35% of the atoms' spin on one As, it has 4 Cd at 2.56 to 2.65 Å, where Se had 4 Cd at 2.64 Å. At a charge of +3, it has 2 Se at 2.47 Å and 1 Cd at 2.59 Å, where Se had 4 Cd at 2.64 Å, and lies 2.3 Å off the site, and one Cd atom has moved 1.2 Å away from the defect's site.", "At a charge of +1 it or the atoms near it can rearrange, but the best such structure that was found misses being stable by 0.16 eV where it comes nearest: it has 1 Se at 2.54 Å and 3 Cd at 2.60 Å, where Se had 4 Cd at 2.64 Å, and lies 0.8 Å off the site, and one Se atom has moved 1.0 Å towards the defect's site.", "At a charge of 0 the defect can capture an electron from the conduction-band bottom, which frees 0.95 eV. The atoms then move, by 2.6 amu^½ Å in mass-weighted distance, and give 0.18 eV to phonons, so the emission peaks at 0.76 eV. Of that relaxation, 0.08 eV is the correction for the cell's size, mostly for the ions' polarisation beyond it. The motion and its forces are only those within the cell. By the forces that set off that motion, the phonons' mean energy is 19 meV, and so the Huang–Rhys factor is 9.4. That makes the band 0.14 eV wide at half its height in the cold, and 0.23 eV at 300 K. The two states' parabolas cross 0.80 eV up, which is the classical barrier to capture without light. Any error in HSE06's gap passes into these energies. Stiff modes rule the phonons' mean energy, so the Huang–Rhys factor is a lower bound. In our tests in GaN, this method's emission peaks were 0.15 to 0.9 eV too low.", "The closed shell at a charge of +1 came out unstable beside a stable open one, from whose structure it wasn't started. So a lower form or spin of it may have been missed, and its energy and levels aren't settled.", "These numbers aren't settled, and are only for information. The charges that came out stable are +3, 0 and −1. With the Fermi level at the valence-band top, the formation energy came out at 1.25 eV at a charge of +1. Counted from the valence-band top, the runs put the level (+3/0) at 0.04 eV.", "At a charge of +3 it has moved so far that it is really an interstitial beside a vacancy. Only the nearest neighbours are listed, so longer bonds may be left out.", "The remaining notes are on the crystal's structure and ground state.", "At its size, the gap in r²SCAN+rVV10 is typically 20 to 40% too narrow, by our tests, and can be under half the real one."]}, "run_times": {"this_property": ["Our DFT code, r²SCAN single point, 2 runs (4 atoms): 6 s (108 k-points) and 7 s (486 k-points) on 4 vCPUs (AMD EPYC).", "Our DFT code, r²SCAN single point with band energies, 3 runs (4 atoms): from 5 s (108 k-points, bands at 3 k-points) to 8 s (108 k-points, bands at 64 k-points) on 4 vCPUs (AMD EPYC), summing to 20 s.", "Our DFT code, HSE06 single point (4 atoms, 196 k-points): 13 s on 16 vCPUs (AMD EPYC).", "Our DFT code, r²SCAN DFPT Γ-point phonons, permittivity and Born charges with their ground state (4 atoms, 245 k-points, 700-point k-mesh for the density and further k-points of its own for the field's response): 83 s on 4 vCPUs (AMD EPYC).", "pydefect, finite-size charge corrections, 39 runs: 2 to 3 s each on 4 vCPUs, summing to 1.7 min.", "Its runs, timed or not, include those on the perfect crystal, and any on an element, but not those behind its hull of competing phases."]}}